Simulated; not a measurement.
{"property": "energy of a planar fault", "host": "CdSe", "host_structure": "wurtzite", "fault": "inversion domain boundary of the type IDB* on (1 1 -2 0)", "series": ["The inversion domain boundary of the type IDB* on (1 1 -2 0) in wurtzite crystals", "Planar faults in wurtzite CdSe"], "definition": "The energy is the excess over the perfect crystal, for each unit of the fault's area. The two elements change places across the boundary, and one side is shifted by c/2, so that as built no like atoms bond. As it relaxed, its two sides moved 0.2 Å sideways from the ideal structure's.", "method": "r²SCAN, with plane waves and PAW, in a periodic cell of 112 atoms with no vacuum, and two boundaries in its 61 Å. The learned potential PET-MAD relaxed 4 shaken starts, and 4 in cells doubled in the plane. r²SCAN relaxed the ideal structure, the potential's lowest and a shake of the best, with the atoms and the cell's third vector free. No atom was added or removed. The plane waves faded out smoothly about a cutoff of 450 eV, with Gaussian smearing of 0.01 eV, and energies are taken to zero width. It was relaxed on 4×4×1 k-points, and its energy is on 7×6×1. The DFT code's search for lower electronic states ran on each final structure, and included magnetic ones. HSE06, PBEsol and LDA repeated it as single points on r²SCAN's structures, at 300, 300 and 300 eV. The structures were scaled by 0.992 for PBEsol and 0.980 for LDA, which brings the pure host to that functional's own volume. HSE06 took the coarser mesh, and its energies add r²SCAN's change from that to the finer one. TASK gave band edges alone. There is no spin–orbit coupling, and no vibration or temperature. Neighbours are listed out to 3.24 Å, or to 1.22 times the nearest one's distance if that is more.", "known_errors": "Boundaries of this sort haven't been checked against measurements. Cells half as long again moved 14 faults' energies by 1.2 mJ/m² (0.5%) on average, and at most by 9 (2.5%). A search with about three times the starts changed none of 19 boundaries drawn at random.", "fault_energy_mJ_per_m2": {"r2SCAN": 110, "HSE06": 102, "PBEsol": 110, "LDA": 129}, "agreement": "The methods agree on the sign. They span 27, or 24% of their mean size.", "band_edges": {"about": "These are one-electron levels of the repeated cell, with no exciton. Each shift is from the perfect crystal's edge, aligned by the atoms' potentials midway between faults, and a narrowing over the gap means that the bands overlap. r²SCAN looked for the edges at the crystal's valleys and along lines of the plane's zone, and the other functionals took its best k-points, which are in the cell's first two reciprocal vectors. A share is a level's within 4 Å of a fault's middle, where 29% of the atoms lie. A level that the fault binds weakly or repels depends on the faults' spacing. A shift away from the gap comes from the repetition, and a lone fault has none. Against 12 measured falls of an exciton's energy at stacking faults, HSE06's narrowing had a median error of 23% (0.03 eV). It was within 15% for six of seven faults in 4H-SiC and 78% too large for the (4,1) fault, and 31 to 52% too small in GaN, ZnO and GaAs. Other boundaries' levels weren't checked. Cells half as long again moved five narrowings by 0.02 eV (14%) on average, and more than doubled 3C-SiC's, which is polar.", "HSE06": {"perfect_gap_eV": 1.545, "narrowing_eV": -0.018, "last_filled_level": {"shift_eV": 0.004, "share_near_a_fault": 0.31, "k_in_the_plane": [0.0, 0.0]}, "first_empty_level": {"shift_eV": 0.022, "share_near_a_fault": 0.26, "k_in_the_plane": [0.0, 0.0]}}, "r2SCAN": {"perfect_gap_eV": 1.111, "narrowing_eV": -0.016, "last_filled_level": {"shift_eV": 0.005, "share_near_a_fault": 0.32, "k_in_the_plane": [0.0, 0.0]}, "first_empty_level": {"shift_eV": 0.021, "share_near_a_fault": 0.26, "k_in_the_plane": [0.0, 0.0]}}, "TASK": {"perfect_gap_eV": 2.112, "narrowing_eV": -0.017, "last_filled_level": {"shift_eV": 0.008, "share_near_a_fault": 0.44, "k_in_the_plane": [0.0, 0.0]}, "first_empty_level": {"shift_eV": 0.025, "share_near_a_fault": 0.26, "k_in_the_plane": [0.0, 0.0]}}, "agreement_on_the_narrowing": "The methods agree on the sign. They span 0.002, or 12% of their mean size."}, "at_the_fault_r2SCAN": {"energy_for_each_cell_of_the_plane_meV": 366.4, "area_of_that_cell_ang2": 53.21, "on_the_coarser_mesh_mJ_per_m2": 110, "expansion_along_the_normal_ang": 0.126, "nearest_inequivalent_atoms": [{"element": "Se", "height_ang": -5.48, "neighbours_ang": "2 Cd at 2.654, 2 Cd at 2.660", "bader_charge_e": -0.83}, {"element": "Se", "height_ang": -3.33, "neighbours_ang": "1 Cd at 2.639, 1 Cd at 2.649, 2 Cd at 2.657", "bader_charge_e": -0.82}, {"element": "Cd", "height_ang": -3.31, "neighbours_ang": "1 Se at 2.642, 1 Se at 2.649, 2 Se at 2.659", "bader_charge_e": 0.83}, {"element": "Cd", "height_ang": -1.21, "neighbours_ang": "1 Se at 2.624, 1 Se at 2.639, 2 Se at 2.685", "bader_charge_e": 0.83}, {"element": "Se", "height_ang": -1.14, "neighbours_ang": "1 Cd at 2.624, 1 Cd at 2.642, 2 Cd at 2.685", "bader_charge_e": -0.84}]}, "starts_on_the_coarser_mesh_r2SCAN": [{"start": "the ideal structure", "atoms": 112, "energy_mJ_per_m2": 110, "sideways_move_from_the_ideal_ang": 0.23, "ended": "as the one given"}, {"start": "the potential's lowest", "atoms": 112, "energy_mJ_per_m2": 110, "sideways_move_from_the_ideal_ang": 0.23}, {"start": "a shake of the best", "atoms": 112, "energy_mJ_per_m2": 110, "sideways_move_from_the_ideal_ang": 0.23}], "perfect_crystal_r2SCAN": {"space_group": "P6_3mc (186)", "unstrained_cell_to_which_the_indices_refer": {"a_ang": 4.34, "b_ang": 4.34, "c_ang": 7.078, "alpha": 90.0, "beta": 90.0, "gamma": 120.0}, "bulk_modulus_at_fixed_shape_and_sites_GPa": 51, "unstrained_gap_eV": 1.11, "atoms": [{"element": "Cd", "neighbours_ang": "3 Se at 2.655, 1 Se at 2.661", "bader_charge_e": 0.83}, {"element": "Se", "neighbours_ang": "3 Cd at 2.655, 1 Cd at 2.661", "bader_charge_e": -0.83}]}, "structure_r2SCAN": {"space_group": "Pbca (61)", "cell_ang": [[7.078, 0.0, 0.0], [0.0, 7.517, 0.0], [0.0, 0.0, 61.011]], "atoms_ang": ["Cd 6.959 1.252 0.959", "Cd 3.420 6.265 0.959", "Se 4.299 1.253 0.959", "Se 0.760 6.264 0.959", "Cd 6.960 5.011 3.129", "Cd 3.421 2.506 3.129", "Se 4.299 5.012 3.128", "Se 0.760 2.505 3.128", "Cd 6.959 1.251 5.298", "Cd 3.420 6.266 5.298", "Se 4.299 1.254 5.300", "Se 0.760 6.263 5.300", "Cd 6.960 5.009 7.471", "Cd 3.421 2.508 7.471", "Se 4.299 5.014 7.468", "Se 0.760 2.503 7.468", "Cd 6.957 1.242 9.632", "Cd 3.418 6.275 9.632", "Se 4.297 1.261 9.645", "Se 0.758 6.256 9.645", "Cd 6.962 4.993 11.817", "Cd 3.423 2.524 11.817", "Se 4.306 5.022 11.799", "Se 0.767 2.495 11.799", "Cd 6.953 1.198 13.917", "Cd 3.414 6.319 13.917", "Se 4.271 1.281 13.989", "Se 0.732 6.235 13.989", "Se 3.678 5.040 16.264", "Se 7.217 2.477 16.264", "Cd 0.996 4.956 16.336", "Cd 4.535 2.561 16.336", "Se 3.643 1.263 18.454", "Se 7.182 6.254 18.454", "Cd 0.986 1.235 18.436", "Cd 4.525 6.282 18.436", "Se 3.651 5.020 20.608", "Se 7.190 2.497 20.608", "Cd 0.992 5.001 20.622", "Cd 4.531 2.516 20.622", "Se 3.650 1.255 22.786", "Se 7.189 6.261 22.786", "Cd 0.989 1.251 22.783", "Cd 4.528 6.266 22.783", "Se 3.650 5.013 24.953", "Se 7.189 2.504 24.953", "Cd 0.989 5.010 24.956", "Cd 4.528 2.507 24.956", "Se 3.650 1.253 27.125", "Se 7.189 6.264 27.125", "Cd 0.989 1.252 27.124", "Cd 4.528 6.265 27.124", "Se 3.650 5.012 29.294", "Se 7.189 2.505 29.294", "Cd 0.989 5.011 29.295", "Cd 4.528 2.506 29.295", "Se 3.650 1.253 31.465", "Se 7.189 6.264 31.465", "Cd 0.989 1.252 31.464", "Cd 4.528 6.265 31.464", "Se 3.650 5.012 33.634", "Se 7.189 2.505 33.634", "Cd 0.989 5.011 33.635", "Cd 4.528 2.506 33.635", "Se 3.650 1.254 35.805", "Se 7.189 6.263 35.805", "Cd 0.989 1.251 35.803", "Cd 4.528 6.266 35.803", "Se 3.650 5.014 37.973", "Se 7.189 2.503 37.973", "Cd 0.989 5.009 37.976", "Cd 4.528 2.508 37.976", "Se 3.651 1.261 40.150", "Se 7.190 6.256 40.150", "Cd 0.992 1.242 40.137", "Cd 4.531 6.275 40.137", "Se 3.643 5.022 42.305", "Se 7.182 2.495 42.305", "Cd 0.986 4.993 42.322", "Cd 4.525 2.524 42.322", "Se 3.678 1.281 44.495", "Se 7.217 6.235 44.495", "Cd 0.996 1.198 44.423", "Cd 4.535 6.319 44.423", "Cd 6.953 4.956 46.841", "Cd 3.414 2.561 46.841", "Se 4.271 5.040 46.769", "Se 0.732 2.477 46.769", "Cd 6.962 1.235 48.942", "Cd 3.423 6.282 48.942", "Se 4.306 1.263 48.959", "Se 0.767 6.254 48.959", "Cd 6.957 5.001 51.127", "Cd 3.418 2.516 51.127", "Se 4.297 5.020 51.113", "Se 0.758 2.497 51.113", "Cd 6.960 1.251 53.288", "Cd 3.421 6.266 53.288", "Se 4.299 1.255 53.291", "Se 0.760 6.261 53.291", "Cd 6.959 5.010 55.461", "Cd 3.420 2.507 55.461", "Se 4.299 5.013 55.458", "Se 0.760 2.504 55.458", "Cd 6.960 1.252 57.629", "Cd 3.421 6.265 57.629", "Se 4.299 1.253 57.630", "Se 0.760 6.264 57.630", "Cd 6.959 5.011 59.800", "Cd 3.420 2.506 59.800", "Se 4.299 5.012 59.799", "Se 0.760 2.505 59.799"]}, "run_times": ["r²SCAN relaxation of the perfect crystal, in the DFT code (4 atoms): 20 s on 8 vCPUs (AMD EPYC).", "a search of a boundary's structures on the learned potential PET-MAD (112 atoms): 101 s on 16 vCPUs (AMD EPYC).", "r²SCAN relaxation of a fault, with single points of it and of the perfect crystal, in the DFT code, in which at least one calculation stopped for want of memory (112 atoms): 3,116 s on 16 vCPUs (Intel Xeon).", "HSE06 single points on r²SCAN's structures, in the DFT code (112 atoms): 3,660 s on 32 vCPUs (AMD EPYC 9755).", "PBEsol search for the perfect crystal's volume, in the DFT code (4 atoms): 10 s on 8 vCPUs (Intel Xeon).", "PBEsol single points on r²SCAN's structures, in the DFT code, 2 runs (112 atoms): 332 to 1,449 s each on 16 vCPUs (Intel Xeon 6975P-C, Intel Xeon Platinum 8488C).", "LDA search for the perfect crystal's volume, in the DFT code (4 atoms): 13 s on 8 vCPUs (Intel Xeon).", "LDA single points on r²SCAN's structures, in the DFT code, 2 runs (112 atoms): 318 to 465 s each on 16 vCPUs (Intel Xeon, Intel Xeon Platinum 8488C).", "TASK single points on r²SCAN's structures, in the DFT code, 2 runs (112 atoms): 307 to 641 s each on 32 vCPUs (AMD EPYC 9755)."]}